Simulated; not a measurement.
{"formula": "CuGa5Se8", "space_group": "P-42m", "property": "elastic stiffness", "method": {"name": "r²SCAN, from the stresses under strains of about 1% with the atoms relaxed, at 0 K", "program": "dft", "known_error": "In our tests of r²SCAN on semiconductors and insulators without moments, the bulk modulus was typically 6% from the measured one (167 crystals), and the shear modulus 4%, mostly too high (57)."}, "notes": ["The constants are the independent ones, in Voigt's notation, with x along a and y in the plane of a and b.", "The first three moduli are a polycrystal's, as Hill's means of Reuss's and Voigt's bounds, and they give the sound speeds and the Debye temperature. The hydrostatic bulk modulus is a single crystal's, in the limit of zero pressure. The minimum conductivity is Cahill's estimate of what vibrations alone would carry in the same solid fully disordered, at high temperature, and isn't the crystal's.", "An elastically stable crystal can still have unstable vibrations.", "The remaining notes are on the crystal's structure and ground state.", "r²SCAN puts Cu's and Ag's filled d levels too high, so such a compound's gap is typically 0.6 to 1.1 eV too narrow, and can close."], "structure": {"cell": {"a": 5.467, "c": 11.195}, "sites": [["Cu", "1a", 0, 0, 0], ["Ga", "1b", 0.5, 0.5, 0.5], ["Ga", "4m", 0, 0.5, 0.2455], ["Se", "4n", 0.2351, 0.2351, 0.3837], ["Se", "4n", 0.2592, 0.2592, 0.8802]], "relaxed_in": "r²SCAN", "starting_structure": "a calculated one from the Materials Project"}, "values": {"bulk_modulus_GPa": 45.6, "shear_modulus_GPa": 27.4, "young_modulus_GPa": 68.4, "poisson_ratio": 0.25, "elastically_stable": true, "elastic_constants_GPa": {"C11": 70.0, "C12": 40.2, "C13": 31.0, "C33": 67.1, "C44": 33.8, "C66": 45.2}, "density_g_per_cm3": 5.18, "hydrostatic_bulk_modulus_GPa": 45.4, "bulk_modulus_bounds_GPa": [45.4, 45.7], "shear_modulus_bounds_GPa": [25.2, 29.6], "universal_anisotropy_index": 0.88, "bulk_over_shear_modulus": 1.67, "young_moduli_along_x_y_z_GPa": [43.7, 43.7, 49.7], "linear_compressibilities_along_x_y_z_per_TPa": [6.6, 6.6, 8.81], "longitudinal_sound_speed_km_per_s": 3.98, "transverse_sound_speed_km_per_s": 2.3, "mean_sound_speed_km_per_s": 2.55, "debye_temperature_K": 264, "minimum_lattice_thermal_conductivity_W_per_m_K": 0.58}, "ground_state": {"method": "r²SCAN", "program": "dft", "energy_above_hull_meV_per_atom": 2, "magnetic_order": "none"}, "run_times": {"this_property": ["r²SCAN relaxation in a fixed cell for the elastic constants, 5 runs (14 atoms, 192 k-points): from 33 s (1 step) to 6.2 min (5 steps) on 4 vCPUs (Intel Xeon), summing to 19 min."]}}